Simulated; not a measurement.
{"material": "amorphous SiO₂/largely crystalline HfO₂ with an oxide layer of Mo", "family": "dipole layers between amorphous silica and largely crystalline hafnia", "design": {"dopant": "Mo", "codopant": null, "share": 50}, "added_cations_1e14_per_cm2": {"Mo": 7.26}, "method": "Learned potentials made this structure. NEP89 quenched the two films, and PET-MAD relaxed them, and then, with every mass set to 25 u, melted the middle of the stack at 5000 K, held it at 3200 K for 4.5 ps, cooled it to 1400 K in 9 ps and then to 100 K, and relaxed it. r²SCAN at 500 eV (PAW, Γ point, dipole correction) then relaxed it for up to 12 steps, towards 0.12 eV/Å. Atoms tagged 0 stayed where the potentials put them, and those tagged 2 moved as one body. The undoped stacks' and crystalline oxides' values were calculated beforehand in the DFT code, with the same PAW files. A threshold shift is the vacuum step of a blank, which is the same stack with a layer of HfO₂, less this stack's.", "check_against_measurements": "This method missed its check: for six elements, differences between mean shifts were 0.32 V off, where 0.25 was allowed and predicting no change gives 0.44. That supports a large change's direction, and not its size. The other quantities are unchecked. No measured shift was compared for Mo.", "limits": "There is no silicon channel, gate metal or fixed charge, and the layer was put at the interface by hand. The potentials have no explicit long-range electrostatics. PET-MAD's energies favour large dipoles more than r²SCAN's do, so it probably exaggerates differences between layers. The slab's free faces can set its gap. The melt's height is fixed by an assumed volume for each oxide, which the added thickness mostly repeats.", "note": "This is one small glass. Its step scatters from glass to glass by 0.6 to 1.2 V, depending on the layer, so only the mean of many is a prediction. A state's shares are as the DFT code divides it among the atoms, and another division would give other shares.", "zero_of_the_shifts": "The blank only adds HfO₂ to HfO₂, which should shift nothing, yet its vacuum step lies 0.26 ± 0.05 V from that of the stack with no layer, for an unknown cause. So the zero of these shifts is unsure by about that much, and those from the blank were mostly more negative than the measured ones. This layer's mean shift is negative from the blank and positive from the stack with no layer, so the calculation doesn't show which way it moves a threshold.", "threshold_shift_of_all_cells_V": {"mean": -0.252, "standard_error": 0.083, "cells": 124, "mean_from_the_stack_with_no_layer": 0.008}, "r2SCAN": {"vacuum_step_hafnia_less_silica_eV": 0.048, "slab_gap_eV": 1.785, "highest_filled_state_shares": {"O": 0.95, "Si": 0.0, "Hf": 0.05, "Mo": 0.0}, "lowest_empty_state_shares": {"O": 0.36, "Si": 0.01, "Hf": 0.0, "Mo": 0.62}, "threshold_shift_V": -0.964, "largest_force_left_eV_per_angstrom": 0.1, "dopants": {"Mo": {"effective_coordination_number": 3.87, "oxygen_bond_angstrom": 1.785, "share_of_its_oxygens_on_Si": 0.19, "share_of_its_oxygens_on_Hf": 0.53}}, "Si_O_Si_bridges": 45, "oxygens_on_one_Si": 6, "O_O_bonds": 0}, "structure_from_the_learned_potentials": {"cell_angstrom": [10.5, 10.5, 31.0], "elements": "O O O O O O O O O O Si O O Si O Si O Si Si Si O O Si O Si Si O O O O O O O O O Si Si Si Si O O O O Si Si Si Si O O O O O O Si O Si Si Si O Si Si O O O Si O O O O O O O O O Hf O O Hf O O O O Hf Hf O Hf Hf O O O O O O O Hf Hf Hf O O O Hf O O O O Hf O O O O O Hf Hf O O O O Hf O O O Hf Hf O O Hf Hf O O O Hf O Hf O O Hf Hf O Hf O Hf O O O O O O O Mo O Mo O O O O Mo O O Mo O Mo O O Mo O Mo O O O O Mo O O O O O", "tags": "11111101011001100110110011000111111010000000110010101101010001010100000021221212222211112112111112211221111222121222221121212211222221111121221111111111111111111111111111111111", "positions_angstrom": [[1.906, 4.902, 12.062], [4.419, 4.684, 12.673], [9.318, 10.05, 10.743], [1.374, 0.291, 9.768], [10.095, 4.643, 10.857], [10.315, 3.509, 13.234], [4.453, 9.65, 6.823], [9.352, 0.839, 12.952], [8.537, 1.467, 6.375], [8.697, 6.815, 11.019], [3.334, 5.703, 12.004], [7.376, 3.233, 5.062], [0.946, 4.693, 7.064], [4.384, 0.877, 11.588], [5.553, 0.246, 10.627], [6.876, 3.673, 8.985], [5.668, 2.308, 6.587], [5.728, 8.934, 12.131], [1.69, 1.817, 10.195], [7.638, 4.477, 6.103], [7.554, 4.67, 10.049], [6.972, 2.113, 9.478], [7.037, 1.801, 5.847], [3.736, 7.984, 8.882], [0.07, 1.926, 12.914], [10.356, 10.254, 9.546], [4.227, 7.091, 6.476], [0.634, 2.072, 6.655], [2.06, 8.692, 6.957], [9.351, 8.6, 12.924], [5.071, 1.996, 12.501], [3.952, 5.956, 10.504], [7.153, 9.732, 12.298], [0.654, 2.073, 11.406], [10.228, 6.11, 13.039], [10.15, 5.696, 7.087], [8.978, 7.055, 12.625], [1.544, 3.213, 7.393], [5.978, 0.838, 9.234], [6.539, 0.26, 5.47], [0.088, 8.867, 8.789], [5.784, 6.479, 8.452], [7.687, 3.846, 7.601], [4.573, 2.698, 7.713], [4.944, 3.347, 13.386], [4.818, 7.069, 9.684], [0.469, 8.68, 7.207], [9.09, 5.178, 5.962], [9.677, 6.287, 18.54], [5.279, 3.87, 8.627], [3.575, 10.294, 14.624], [10.352, 9.984, 6.431], [3.147, 1.65, 10.923], [8.782, 9.966, 12.262], [9.738, 0.863, 8.562], [0.3, 4.775, 12.312], [5.798, 6.813, 6.845], [8.966, 5.501, 10.082], [4.536, 1.378, 8.669], [9.944, 0.983, 6.961], [3.575, 8.362, 7.293], [6.434, 3.593, 13.939], [6.461, 5.6, 6.016], [1.232, 1.466, 14.004], [6.073, 9.755, 6.686], [5.634, 7.956, 10.823], [9.519, 5.755, 8.581], [6.605, 8.215, 6.534], [3.15, 3.108, 7.052], [6.627, 10.364, 8.102], [1.504, 2.949, 8.981], [10.481, 7.232, 6.69], [4.675, 1.363, 24.121], [4.128, 4.476, 19.886], [1.173, 8.084, 25.51], [1.17, 9.338, 23.927], [1.608, 7.564, 20.794], [6.422, 5.5, 24.41], [8.528, 2.298, 15.174], [1.175, 6.613, 24.123], [6.421, 4.125, 25.88], [8.169, 9.34, 23.928], [9.922, 5.501, 24.41], [4.674, 2.832, 25.512], [8.555, 4.683, 16.47], [2.92, 6.163, 20.026], [4.524, 0.868, 21.532], [4.483, 6.861, 21.272], [8.172, 6.616, 24.12], [6.643, 1.474, 18.839], [3.804, 2.605, 22.004], [1.176, 4.087, 23.93], [4.618, 9.52, 20.372], [6.418, 0.292, 22.216], [10.182, 6.48, 20.62], [1.078, 9.334, 21.746], [1.148, 3.768, 21.746], [2.924, 1.685, 25.938], [2.922, 4.126, 25.889], [3.174, 5.566, 15.334], [8.015, 4.049, 21.766], [9.918, 1.686, 25.938], [2.924, 6.936, 25.938], [6.46, 5.252, 22.384], [9.964, 0.111, 22.289], [3.88, 9.451, 16.48], [10.038, 5.29, 22.283], [6.422, 9.376, 25.886], [8.173, 1.368, 24.112], [4.673, 6.615, 24.119], [9.709, 8.219, 21.481], [9.92, 0.25, 24.411], [4.711, 4.35, 21.833], [6.421, 6.934, 25.937], [9.922, 6.936, 25.936], [4.679, 9.339, 23.925], [4.67, 4.088, 23.929], [2.922, 0.25, 24.41], [6.374, 2.778, 16.72], [2.796, 5.135, 22.17], [1.172, 1.363, 24.127], [2.264, 0.844, 18.872], [4.674, 8.084, 25.51], [4.113, 1.605, 19.537], [2.923, 9.377, 25.879], [8.172, 2.834, 25.506], [5.417, 3.149, 18.898], [6.32, 3.228, 20.834], [8.173, 4.092, 23.924], [6.427, 1.683, 25.935], [8.172, 8.085, 25.511], [9.921, 4.128, 25.882], [6.425, 0.248, 24.41], [2.839, 9.591, 18.077], [1.142, 5.053, 20.177], [10.085, 1.475, 19.921], [8.178, 9.671, 21.717], [0.945, 10.299, 20.048], [1.172, 2.836, 25.515], [1.461, 2.217, 20.574], [2.923, 5.498, 24.415], [9.918, 9.377, 25.883], [6.931, 8.054, 21.268], [8.446, 10.478, 17.174], [3.868, 2.926, 14.554], [1.499, 9.439, 12.894], [4.65, 7.064, 18.833], [2.935, 1.256, 16.737], [7.05, 10.383, 18.103], [0.578, 1.538, 18.203], [7.413, 3.492, 15.553], [7.648, 6.669, 13.498], [4.814, 7.602, 16.162], [4.419, 4.281, 17.358], [4.262, 9.849, 12.246], [2.386, 2.156, 15.306], [8.425, 5.372, 20.359], [6.189, 5.561, 15.61], [3.894, 5.896, 16.818], [8.506, 0.127, 20.002], [5.46, 8.003, 20.219], [3.147, 7.153, 12.708], [2.518, 6.192, 17.919], [6.465, 7.16, 14.919], [5.461, 8.178, 13.569], [2.851, 8.811, 13.669], [5.638, 10.285, 16.908], [7.529, 8.032, 15.864], [2.376, 8.208, 15.244], [1.511, 3.417, 15.934], [8.587, 4.852, 18.37], [6.812, 4.768, 18.511], [6.77, 8.725, 18.828], [2.855, 10.453, 22.217], [9.211, 3.296, 18.842], [9.643, 2.857, 21.451]]}, "structure_after_r2SCAN": {"cell_angstrom": [10.5, 10.5, 31.0], "elements": "O O O O O O O O O O Si O O Si O Si O Si Si Si O O Si O Si Si O O O O O O O O O Si Si Si Si O O O O Si Si Si Si O O O O O O Si O Si Si Si O Si Si O O O Si O O O O O O O O O Hf O O Hf O O O O Hf Hf O Hf Hf O O O O O O O Hf Hf Hf O O O Hf O O O O Hf O O O O O Hf Hf O O O O Hf O O O Hf Hf O O Hf Hf O O O Hf O Hf O O Hf Hf O Hf O Hf O O O O O O O Mo O Mo O O O O Mo O O Mo O Mo O O Mo O Mo O O O O Mo O O O O O", "tags": "11111101011001100110110011000111111010000000110010101101010001010100000021221212222211112112111112211221111222121222221121212211222221111121221111111111111111111111111111111111", "positions_angstrom": [[1.921, 4.88, 12.053], [4.447, 4.631, 12.632], [9.334, 10.047, 10.741], [1.38, 0.294, 9.754], [10.103, 4.624, 10.856], [10.334, 3.494, 13.236], [4.453, 9.65, 6.823], [9.385, 0.824, 12.943], [8.537, 1.467, 6.375], [8.724, 6.814, 11.001], [3.357, 5.668, 12.0], [7.376, 3.233, 5.062], [0.946, 4.693, 7.064], [4.396, 0.847, 11.585], [5.561, 0.228, 10.613], [6.876, 3.673, 8.985], [5.668, 2.308, 6.587], [5.749, 8.914, 12.137], [1.704, 1.814, 10.198], [7.638, 4.477, 6.103], [7.563, 4.664, 10.045], [6.971, 2.113, 9.468], [7.037, 1.801, 5.847], [3.736, 7.984, 8.882], [0.101, 1.912, 12.924], [10.363, 10.256, 9.545], [4.227, 7.091, 6.476], [0.634, 2.072, 6.655], [2.06, 8.692, 6.957], [9.366, 8.588, 12.909], [5.1, 1.963, 12.483], [3.953, 5.945, 10.492], [7.169, 9.73, 12.278], [0.676, 2.067, 11.41], [10.243, 6.099, 13.025], [10.15, 5.696, 7.087], [8.993, 7.044, 12.611], [1.544, 3.213, 7.393], [5.978, 0.838, 9.234], [6.539, 0.26, 5.47], [0.088, 8.867, 8.789], [5.784, 6.479, 8.452], [7.687, 3.846, 7.601], [4.573, 2.698, 7.713], [4.99, 3.313, 13.372], [4.818, 7.065, 9.689], [0.469, 8.68, 7.207], [9.09, 5.178, 5.962], [9.788, 6.176, 18.475], [5.279, 3.87, 8.627], [3.636, 10.257, 14.612], [10.352, 9.984, 6.431], [3.16, 1.63, 10.921], [8.798, 9.956, 12.26], [9.738, 0.863, 8.562], [0.315, 4.76, 12.31], [5.798, 6.813, 6.845], [8.978, 5.49, 10.086], [4.536, 1.378, 8.669], [9.944, 0.983, 6.961], [3.575, 8.362, 7.293], [6.486, 3.561, 13.9], [6.461, 5.6, 6.016], [1.281, 1.451, 13.988], [6.073, 9.755, 6.686], [5.644, 7.945, 10.817], [9.519, 5.755, 8.581], [6.605, 8.215, 6.534], [3.15, 3.108, 7.052], [6.627, 10.364, 8.102], [1.504, 2.949, 8.981], [10.481, 7.232, 6.69], [4.786, 1.278, 24.071], [4.221, 4.388, 19.842], [1.284, 7.999, 25.461], [1.282, 9.253, 23.878], [1.719, 7.482, 20.73], [6.533, 5.415, 24.36], [8.523, 2.146, 15.136], [1.286, 6.528, 24.073], [6.532, 4.04, 25.831], [8.28, 9.255, 23.878], [10.034, 5.416, 24.361], [4.786, 2.748, 25.462], [8.624, 4.553, 16.414], [3.02, 6.065, 19.991], [4.639, 0.766, 21.494], [4.621, 6.756, 21.202], [8.283, 6.531, 24.071], [6.764, 1.404, 18.794], [3.938, 2.51, 21.957], [1.287, 4.002, 23.881], [4.77, 9.435, 20.307], [6.544, 0.204, 22.166], [10.287, 6.397, 20.549], [1.186, 9.235, 21.705], [1.242, 3.688, 21.715], [3.036, 1.6, 25.888], [3.033, 4.041, 25.839], [3.256, 5.54, 15.32], [8.126, 3.993, 21.718], [10.029, 1.601, 25.888], [3.036, 6.852, 25.889], [6.573, 5.168, 22.334], [10.068, 0.034, 22.213], [4.002, 9.452, 16.473], [10.134, 5.214, 22.222], [6.533, 9.292, 25.836], [8.284, 1.283, 24.062], [4.784, 6.53, 24.069], [9.83, 8.126, 21.444], [10.031, 0.165, 24.362], [4.822, 4.257, 21.791], [6.532, 6.849, 25.888], [10.034, 6.851, 25.887], [4.79, 9.254, 23.876], [4.781, 4.003, 23.88], [3.033, 0.166, 24.361], [6.374, 2.709, 16.662], [2.907, 5.054, 22.114], [1.283, 1.278, 24.078], [2.344, 0.79, 18.864], [4.785, 7.999, 25.46], [4.218, 1.524, 19.496], [3.034, 9.292, 25.83], [8.284, 2.749, 25.457], [5.521, 3.07, 18.865], [6.437, 3.164, 20.769], [8.284, 4.007, 23.875], [6.538, 1.598, 25.885], [8.283, 8.0, 25.462], [10.032, 4.043, 25.832], [6.536, 0.163, 24.36], [2.954, 9.548, 18.054], [1.244, 4.961, 20.141], [10.171, 1.366, 19.936], [8.282, 9.554, 21.686], [1.041, 10.204, 20.01], [1.284, 2.751, 25.465], [1.558, 2.123, 20.561], [3.035, 5.413, 24.365], [10.029, 9.292, 25.833], [7.054, 7.958, 21.196], [8.563, 10.418, 17.141], [3.917, 2.896, 14.54], [1.544, 9.379, 12.915], [4.74, 6.995, 18.742], [2.99, 1.212, 16.713], [7.206, 10.292, 18.119], [0.653, 1.471, 18.202], [7.463, 3.391, 15.523], [7.654, 6.65, 13.449], [4.886, 7.574, 16.106], [4.497, 4.249, 17.331], [4.281, 9.82, 12.234], [2.438, 2.129, 15.298], [8.52, 5.31, 20.302], [6.26, 5.5, 15.567], [3.967, 5.858, 16.814], [8.581, -0.01, 19.938], [5.583, 7.902, 20.146], [3.193, 7.104, 12.722], [2.573, 6.101, 17.896], [6.513, 7.113, 14.926], [5.497, 8.167, 13.571], [2.897, 8.758, 13.696], [5.761, 10.214, 16.924], [7.643, 7.922, 15.85], [2.407, 8.175, 15.259], [1.573, 3.39, 15.937], [8.684, 4.75, 18.331], [6.91, 4.676, 18.471], [6.898, 8.593, 18.752], [2.967, 10.36, 22.148], [9.277, 3.194, 18.834], [9.741, 2.775, 21.428]]}, "run_times": ["melt and quench of 2 cells with the learned potential PET-MAD, 64 runs (176 atoms): 2,245 to 7,920 s each on 4 vCPUs (AMD EPYC, Intel Xeon).", "r²SCAN relaxation, 128 runs (176 atoms): 134 to 1,519 s each on 16 vCPUs (AMD EPYC, Intel Xeon).", "HSE06 single point, 4 runs (176 atoms): 613 to 1,022 s each on 16 vCPUs (AMD EPYC, Intel Xeon)."]}